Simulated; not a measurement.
{"formula": "Sr2PdMoO6", "space_group": "C2/m", "property": "band gap under pressure", "method": {"name": "r²SCAN, from cells of slightly less and more volume with the shape and atoms relaxed, at 0 K", "program": "dft", "known_error": "In our tests of r²SCAN on nine mostly stiff crystals without moments, the gap's dE/d ln V was on average 1.0 eV from the measured one and its dE/dP 7 meV per GPa, though a soft crystal's error per GPa can be many times that."}, "notes": ["The remaining notes are on the crystal's structure and ground state.", "In our tests on compounds of Rh, Ir, Pd, Pt or Au with oxygen or a halogen, the gap in r²SCAN was typically 30 to 50% narrower than HSE06's, which may itself be too wide."], "caution": "Some of these results are doubtful; see the notes after them.", "structure": {"cell": {"a": 10.469, "b": 5.418, "c": 5.2, "beta": 112.91}, "sites": [["Sr", "4i", 0.2329, 0, 0.7151], ["Pd", "2a", 0, 0, 0], ["Mo", "2d", 0, 0.5, 0.5], ["O", "4i", 0.3201, 0, 0.2248], ["O", "8j", 0.0637, 0.2497, 0.3089]], "relaxed_in": "r²SCAN", "starting_structure": "a calculated one from the Alexandria database"}, "values": {"gap_slope_with_pressure_meV_per_GPa": 6.1, "gap_slope_with_log_volume_eV": -0.72, "least_direct_gap_slope_with_log_volume_eV": -1.4, "hydrostatic_bulk_modulus_GPa": 117}, "ground_state": {"method": "r²SCAN", "program": "dft", "energy_above_hull_meV_per_atom": 103, "band_gap_eV": 1.19, "magnetic_order": "none"}, "notes_on_the_results": {"notes": ["With 2% less and more volume (steps of 0.02 in ln V), and the shape and atoms relaxed, the pressure changes by +2.44 and −2.25 GPa, which is a bulk modulus of 117 GPa. Each 1% of volume changes a by 0.62%, b by 0.22% and c by 0.14%, and the angles too.", "The r²SCAN gap changes by +14 meV when squeezed and by −15 meV when stretched, so dE/d ln V is −0.72 eV and dE/dP is 6.1 meV per GPa.", "The least direct gap changes by +28 meV when squeezed and by −28 meV when stretched, so its dE/d ln V is −1.40 eV and its dE/dP is 11.9 meV per GPa.", "A slope of under 1 eV in the volume is within the method's error, so even its sign is unsure."]}, "run_times": {"this_property": ["r²SCAN relaxation in a fixed cell, 9 runs (10 atoms, 294 k-points): from 10 s (1 step) to 26 s (3 steps) on 16 vCPUs (Intel Xeon), summing to 2.2 min.", "r²SCAN single point with band energies, 3 runs (10 atoms, 72 k-points, bands at 78 k-points): 21 to 24 s each on 4 vCPUs (Intel Xeon), summing to 68 s.", "Together these used 40 vCPU-minutes."]}}